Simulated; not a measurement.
{"formula": "Np2Cl8F", "space_group": "P-1", "property": "orbital make-up of the electronic states", "method": {"name": "r²SCAN+rVV10, with Löwdin's projections of the states", "program": "our DFT code", "known_error": "In our tests on 61 crystals, our DFT code and VASP agreed within 0.05 eV on a centre and 1 point on a share nine times in ten, but another choice of orbitals often changes a share by 10 to 60% of itself, and typically moves a centre by 0.1 eV, or by 0.3 for an early metal's d and 0.7 for a metal's p."}, "notes": ["Our DFT code projects the states on free atoms' orbitals, made orthogonal by Löwdin's method, and our own script averages over energy, so counts and shares are approximate.", "A shell's centre is the mean energy of the middle 80% of its filled states, over all its element's atoms, and its marks are the means around their 10% and 90% points. Its count includes its share of the bonds, so a formally empty shell has one too.", "What a shell has below the lowest energy that is counted, as in the 2s bands of N, O and F, is left out, so its count can be short.", "Energies are from the valence-band top, and states are counted down to −12 eV. A shell may have gaps between its marks, so its centre is a mean and needn't be a level. Weight in a distant band can pull a mark far out, and the centre too.", "In reality the 5f states of Np are much changed by spin–orbit coupling and by correlation, which are left out, so their figures are only a rough guide.", "The shares of the highest filled and the lowest empty state are means over any states that are degenerate with them. Those within 0.3 eV can differ, since a flatter band nearby can outweigh that state.", "The rest of the states lies in shells that aren't named, such as most elements' outer s, or in no orbital, as between the atoms. Most metals' empty p shells aren't projected on, so their neighbours' counts and shares take in part of that weight.", "The d shell of Np is wide enough to take in part of the neighbours' states, so its weight in the filled states can be too high.", "The remaining notes are on the crystal's structure and ground state.", "A partly filled 5f shell has several states in r²SCAN, and a calculation can end in one that is up to 0.1 eV per atom above the lowest, with another gap and another ranking of the magnetic orders. An order of the 5f electrons can distort a crystal far more here than it really does: in our tests it strained a cubic one by 3.5%.", "The ground state's moments on neptunium are the spins alone, without the orbital moments that spin–orbit coupling brings. The real moments on neptunium, and their order, may be quite different, or they may vanish.", "r²SCAN puts the filled 5f levels of neptunium too high and the empty ones too low, so the real gap may be much wider than r²SCAN's, as it was by 1.5 to 2 eV in our tests of three dioxides.", "r²SCAN+rVV10 can choose the wrong magnetic order, or give one to a crystal that really has none."], "caution": "The crystal's structure or ground state is in some doubt; see the notes after the results.", "values": {"filled_shells": {"Np 6d": {"electrons_per_atom": 1.6, "centre_eV": -3.32, "lower_mark_eV": -5.2, "upper_mark_eV": -1.9}, "Np 5f": {"electrons_per_atom": 3.8, "centre_eV": -1.26, "lower_mark_eV": -2.8, "upper_mark_eV": -0.2}, "Cl 3p": {"electrons_per_atom": 5.2, "centre_eV": -2.34, "lower_mark_eV": -3.6, "upper_mark_eV": -1.3}, "F 2p": {"electrons_per_atom": 5.4, "centre_eV": -5.1, "lower_mark_eV": -5.9, "upper_mark_eV": -3.4}}, "shares_within_0.3_eV_of_the_valence_band_top_percent": {"Np 5f": 78, "Cl 3p": 20, "Np 6d": 1, "the rest": 1}, "shares_within_0.3_eV_of_the_conduction_band_bottom_percent": {"Np 5f": 76, "Cl 3p": 19, "F 2p": 3, "Np 6d": 1, "the rest": 1}, "shares_of_the_highest_filled_state_percent": {"Np 5f": 77, "Cl 3p": 22, "the rest": 1}, "shares_of_the_lowest_empty_state_percent": {"Np 5f": 78, "Cl 3p": 17, "F 2p": 3, "Np 6d": 1, "the rest": 1}, "other_spins_edge_below_the_valence_band_top_eV": 0.9, "other_spins_edge_above_the_conduction_band_bottom_eV": 1.61, "top_and_bottom_have_opposite_spins": false}, "structure": {"cell": {"a": 6.961, "b": 7.008, "c": 7.331, "alpha": 70.67, "beta": 87.89, "gamma": 68.7}, "sites": [["Np", "2i", 0.0102, 0.1829, 0.2009], ["Cl", "2i", 0.0821, 0.1576, 0.5707], ["Cl", "2i", 0.1111, 0.524, 0.1733], ["Cl", "2i", 0.3568, 0.6149, 0.7702], ["Cl", "2i", 0.3849, 0.9672, 0.223], ["F", "1a", 0, 0, 0]], "relaxed_in": "r²SCAN+rVV10", "starting_structure": "a calculated one from the Alexandria database"}, "ground_state": {"method": "r²SCAN+rVV10", "program": "our DFT code", "energy_above_hull_meV_per_atom": 61, "magnetic_order": "ferromagnetic", "kind_of_order_is_decided_in_this_method": false}, "notes_on_the_results": {"notes": ["The remaining notes are on the crystal's structure and ground state.", "The crystal's relaxation began in space group C2/m with 11 atoms in the primitive cell, and didn't keep that symmetry.", "The magnetic order is undecided, since the lowest states are too close to rank with confidence."]}, "run_times": {"this_property": ["Our DFT code, r²SCAN+rVV10 single point with density of states (22 atoms, 80 k-points, 288-point k-mesh for the density of states, spin-polarised): 11 min on 16 vCPUs (Intel Xeon)."]}}